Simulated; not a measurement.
{"formula": "Ti5In4", "space_group": "I4/mmm", "property": "electric field gradients and quadrupole couplings", "method": {"name": "r²SCAN", "program": "dft", "known_error": "In our tests on 74 crystals, none a known magnet or with a U, 83 quadrupole couplings lay typically 10% from the measured ones, but small ones can be far off, and in four salts with nearly degenerate d orbitals Fe's Mössbauer splittings were mostly 1.6 to 3 times too large."}, "notes": ["The gradients are for atoms at rest. Vzz is the tensor's principal value of largest size. A coupling is the size of eQVzz/h, for the isotope's tabulated quadrupole moment Q (Stone, IAEA, INDC(NDS)-0833, 2021). A site's number counts its element's sites in the structure's order.", "Spin–orbit coupling is left out, which can move the gradients at and beside In. In our tests it moved some heavy elements' by next to nothing, and Bi's in Bi₂Se₃ by over half."], "caution": "Some of these results are doubtful; see the notes after them.", "structure": {"cell": {"a": 10.171, "c": 3.318}, "sites": [["Ti", "2a", 0, 0, 0], ["Ti", "8i", 0.3422, 0, 0], ["In", "8h", 0.333, 0.333, 0]], "relaxed_in": "r²SCAN", "starting_structure": "a calculated one from the Alexandria database"}, "values": {"sites": {"Ti1": {"Vzz_1e21_V_per_m2": 0.72, "asymmetry": 0.51, "isotope": "49Ti", "quadrupole_coupling_size_MHz": 4.28, "highest_NQR_line_MHz": 0.892}, "Ti2": {"Vzz_1e21_V_per_m2": 2.24, "asymmetry": 0.58, "isotope": "49Ti", "quadrupole_coupling_size_MHz": 13.4, "highest_NQR_line_MHz": 2.77}, "In": {"Vzz_1e21_V_per_m2": -7.82, "asymmetry": 0.04, "Vzz_axis": "at right angles to c", "isotope": "115In", "quadrupole_coupling_size_MHz": 146, "highest_NQR_line_MHz": 24.3}}}, "ground_state": {"method": "r²SCAN", "program": "dft", "energy_above_hull_meV_per_atom": 76, "magnetic_order": "antiferromagnetic"}, "notes_on_the_results": {"notes": ["Among the atoms of In, Vzz lies along 2 different directions.", "By Löwdin's projections, In's p orbital along the axis of Vzz holds 0.93 electrons, and the two across it 0.76 each on average. These counts move charge from anions to cations, so they compare only between sites with like neighbours, and to about 0.03 electron. In our tests an imbalance of under 0.2 electron followed the gradient poorly.", "At Ti1 and Ti2, a coarser mesh of k-points may change the gradient by up to a quarter, or by 0.04 × 10²¹ V/m² where it is small.", "The gradients are those of the magnetic state, whose order, uneven filling of the orbitals or slight distortion can give a site a gradient or an asymmetry that the structure's symmetry forbids. Where it makes a site's atoms differ, the largest is given. Vzz runs from +1.87 to +2.24 at Ti2. An NQR line leaves out the hyperfine field of that order, which would split it.", "The remaining notes are on the crystal's structure and ground state.", "DFT often gives a metal weak moments that the real one lacks, so this one's may not be real.", "In its magnetic order, a distortion strains the crystal by up to 0.7% and shifts atoms by up to 0.04 Å, which is averaged out in the structure that is given."]}, "run_times": {"this_property": ["r²SCAN single point with electric field gradients, 2 runs (18 atoms, spin-polarised): 2.5 min (605 k-points) and 3.2 min (288 k-points) on 16 vCPUs.", "r²SCAN single point (18 atoms, 324 k-points, spin-polarised): 1.8 min on 16 vCPUs (AMD EPYC).", "Together these used 2.0 vCPU-hours."]}}